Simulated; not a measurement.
{"formula": "Mg3Nb2O8", "space_group": "C2/m", "property": "large polarons", "method": {"name": "r²SCAN, by Fröhlich's model and Feynman's solution of it, from the band masses, the Born charges and the vibrations at Γ", "program": "dft", "known_error": "In our tests on six simple semiconductors and halides, the electrons' coupling lay within 20% of the value that follows from measurements in five (listed by Devreese, arXiv:cond-mat/0004497) and was half of it in CuCl (whose measured phonon we took from memory), and holes, edges of d or f bands and compounds of Pb, Bi or Po weren't tested."}, "notes": ["Masses are in electron masses, at the polar phonons' energy from each band edge, and α is the Fröhlich coupling. The model leaves out short-range forces, which can trap a carrier whatever its α.", "Here k is in the reciprocal vectors of the cell that is given.", "The remaining notes are on the crystal's structure and ground state.", "In a wide-gap oxide of Ti, V, Nb, Ta, Mo or W, the gap in r²SCAN is typically 0 to 15% below the measured edge of absorption, by our tests."], "structure": {"cell": {"a": 10.475, "b": 6.077, "c": 5.173, "beta": 111.57}, "sites": [["Mg", "2a", 0, 0, 0], ["Mg", "4h", 0, 0.2569, 0.5], ["Nb", "4i", 0.3113, 0, 0.8488], ["O", "4i", 0.1157, 0, 0.7447], ["O", "4i", 0.3834, 0, 0.2315], ["O", "8j", 0.1182, 0.2521, 0.2545]], "relaxed_in": "r²SCAN", "starting_structure": "a calculated one from the Alexandria database"}, "values": {"electron_frohlich_coupling": 4.16, "electron_polaron_binding_meV": 362, "electron_polaron_mass_m_e": null, "hole_frohlich_coupling": 4.47, "hole_polaron_binding_meV": 392, "hole_polaron_mass_m_e": null, "mean_longitudinal_polar_phonon_meV": 82}, "ground_state": {"method": "r²SCAN", "program": "dft", "energy_above_hull_meV_per_atom": 47, "magnetic_order": "none"}, "notes_on_the_results": {"notes": ["ε∞ is 3.46 and ε₀ is 8.53, and 1/ε∞ − 1/ε₀, as a mean over directions, is 0.172. The longitudinal polar modes that screen most lie between 54 and 109 meV.", "Electrons, at the zone-boundary point k = (0, 0, 0.5): the conductivity mass is 4.0, and α uses ⟨√m⟩² = 3.4. Summed over the polar modes, α is 4.16, and with a mean phonon of 82 meV the length √(ħ/2mω) is 3.7 Å. The polaron is bound by 362 meV, and its mass is 13. With the band's anisotropy, the coupling adds to the polaron's mass, to first order, as α = 4.94 would in a round band. By direction and band, the masses run from about 1.4 to 7.8 or more, so one mass stands for them only roughly. So heavy a carrier, with so short a length, may really be a small polaron, which this model doesn't describe. Many carriers would lie further from the edge than the band was followed, so the conductivity mass and the polaron's mass are rough. The band is no ellipsoid, and by a rough estimate its warping could change the polaron's mass by over a fifth. So the polaron's mass counts as no value. Another valley at a point near k = (1, 0.31, −0.5), 0.06 eV further from the gap, is left out. By another interpolation of the bands, summed over the whole zone with any other valleys, the conductivity mass is about 5.2 instead.", "Holes, at a point near k = (0, 0.24, 0): the conductivity mass is 3.6, and α uses ⟨√m⟩² = 4.0. Summed over the polar modes, α is 4.47, and with a mean phonon of 82 meV the length √(ħ/2mω) is 3.4 Å. The polaron is bound by 392 meV, and its mass is 14. With the band's anisotropy, the coupling adds to the polaron's mass, to first order, as α = 5.44 would in a round band. By direction and band, the masses run from about 2.1 to 12 or more, so one mass stands for them only roughly. So heavy a carrier, with so short a length, may really be a small polaron, which this model doesn't describe. Many carriers would lie further from the edge than the band was followed, so the conductivity mass and the polaron's mass are rough. The band is no ellipsoid, and by a rough estimate its warping could change the polaron's mass by over a fifth. So the polaron's mass counts as no value.", "Each band within 0.12 eV of an edge is calculated out to 0.4 Å⁻¹ from it, and interpolated smoothly between the calculated directions. The conductivity mass is from the carriers' mean squared speed in those bands, by Boltzmann's weights. Their kT is set to two fifths of the phonons' energy, so that a parabolic band's current would be carried at that energy.", "For the coupling and the range of masses, a band is taken as a parabola in each direction, which understates α and the polaron's mass where it flattens further out. Where it doesn't reach the phonons' energy, the parabola is fitted where it comes nearest to that, and is rough. In the coupling, a split-off band counts by its Boltzmann factor at 300 K, or is left out if it's over 0.04 eV away and flat in some direction. A polaron's mass is the conductivity mass times the factor that Feynman's whole solution gives for the ellipsoid that best fits its band."]}, "run_times": {"this_property": ["r²SCAN DFPT Γ-point phonons, permittivity and Born charges with their ground state (13 atoms, 64 k-points, further k-points of its own for the field's response): 80 s on 4 vCPUs (Intel Xeon 6975P-C).", "r²SCAN single point with band energies, 2 runs (13 atoms, 64 k-points): 7 s (bands at 105 k-points) and 7 s (bands at 197 k-points) on 16 vCPUs (AMD EPYC).", "r²SCAN single point with band energies, 4 runs (13 atoms, 64 k-points): from 8 s to 12 s (both of those: bands at 15 k-points) on 4 vCPUs (AMD EPYC), summing to 39 s.", "Together these used 12 vCPU-minutes."]}}